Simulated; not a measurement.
{"series": "Binding of L, with a charge of −1, to give Co(II) with 4 × L, at a net charge of −2", "what_changes": "the ligand L", "about": "These values are gathered from the members' own records, and the series may have further members that aren't given here. A pair of members is compared in the methods that have both. The methods disagree on it if two put it in opposite orders, each by more than any stated margin, and it's otherwise too close to tell if one is within that margin. Signs are counted likewise. A percentage is null where the mean size is within the margin. Agreement between methods doesn't show that they're right.", "quantities": [{"quantity": "log₁₀ K of binding, with 12 outer waters", "methods_and_checks": ["Single points in def2-TZVPD and SMD water, with any CCSD(T) in a local approximation (DLPNO) and near its basis limit, on B3LYP-D4's structures and vibrations of the lowest forms that a learned potential proposed, at 25 °C. Any CCSD(T) has ωB97M-V's outer waters. All methods share their arrangements, which scatter by about 6 kJ/mol a solute, so small differences between members may be chance. Against 553 binding constants that were measured, or follow from measured constants, ωB97M-V's values with 12 outer waters were 2.5 powers of ten off on average (50% of their mean size), with a mean error of +1.8. The other methods' average misses were: PBE0-D3(BJ) 3.3, r²SCAN-D4 2.9, CCSD(T) 2.5 (on 131). Between like-charged cases that differ only in the ion or the ligand, the 2741 changes were off by 67% of their measured mean size, and 92% of the 1754 of a power of ten or more had the right sign. Within one oxidation state, the 2708 changes were off by 67% of their measured mean size, and 92% of the 1736 of a power of ten or more had the right sign. The check of ωB97M-V, whose marks were 2 powers of ten, 50% and 85%, was missed."], "members": [{"member": "chloride, as Cl⁻", "note": "[CoCl₃(H₂O)₃]⁻ + Cl⁻ ⇌ [CoCl₄]²⁻ + 3 H₂O.", "ωB97M-V": -4.1, "PBE0-D3(BJ)": 0.0, "r²SCAN-D4": -3.0}, {"member": "fluoride, as F⁻", "note": "[CoF₃(H₂O)₃]⁻ + F⁻ ⇌ [CoF₄(H₂O)₂]²⁻ + H₂O.", "ωB97M-V": -6.7, "PBE0-D3(BJ)": -7.2, "r²SCAN-D4": -7.4}], "agreement": {"margin": 0.5, "all methods": {"on_each_member's_sign": {"agree": 1, "disagree": 0, "too_close_to_tell": 1}, "on_each_pair's_order": {"agree": 1, "disagree": 0}}, "PBE0-D3(BJ) against ωB97M-V": {"on_each_member's_sign": {"agree": 1, "disagree": 0, "too_close_to_tell": 1}, "on_each_pair's_order": {"agree": 1, "disagree": 0}, "mean_difference": 1.8, "mean_absolute_difference_as_percent_of_the_mean_size": 42.6, "mean_absolute_difference_in_changes_between_members_as_percent_of_their_mean_size": 176.9}, "r²SCAN-D4 against ωB97M-V": {"on_each_member's_sign": {"agree": 2, "disagree": 0}, "on_each_pair's_order": {"agree": 1, "disagree": 0}, "mean_difference": 0.2, "mean_absolute_difference_as_percent_of_the_mean_size": 16.7, "mean_absolute_difference_in_changes_between_members_as_percent_of_their_mean_size": 69.2}}}, {"quantity": "log₁₀ K of binding, with no outer waters", "methods_and_checks": ["Single points in def2-TZVPD and SMD water, with any CCSD(T) in a local approximation (DLPNO) and near its basis limit, on B3LYP-D4's structures and vibrations of the lowest forms that a learned potential proposed, at 25 °C. Each species' form was chosen by ωB97M-V, allowing for outer waters, and so needn't be its lowest without them, or in another method. Against 553 binding constants that were measured, or follow from measured constants, ωB97M-V's values with no outer waters were 9.3 powers of ten off on average (185% of their mean size), with a mean error of +9.3. The other methods' average misses were: PBE0-D3(BJ) 10.0, r²SCAN-D4 10.1, LC-ωPBE-D3(BJ) 10.4, CCSD(T) 9.1 (on 188). Between like-charged cases that differ only in the ion or the ligand, the 2741 changes were off by 121% of their measured mean size, and 93% of the 1754 of a power of ten or more had the right sign. Within one oxidation state, the 2708 changes were off by 120% of their measured mean size, and 93% of the 1736 of a power of ten or more had the right sign. The check of ωB97M-V, whose marks were 2 powers of ten, 50% and 85%, was missed."], "members": [{"member": "chloride, as Cl⁻", "note": "[CoCl₃(H₂O)₃]⁻ + Cl⁻ ⇌ [CoCl₄]²⁻ + 3 H₂O.", "ωB97M-V": 9.3, "PBE0-D3(BJ)": 11.6, "r²SCAN-D4": 10.6, "LC-ωPBE-D3(BJ)": 12.5}, {"member": "fluoride, as F⁻", "note": "[CoF₃(H₂O)₂]⁻ + F⁻ ⇌ [CoF₄]²⁻ + 2 H₂O.", "ωB97M-V": 10.6, "PBE0-D3(BJ)": 11.3, "r²SCAN-D4": 10.5, "LC-ωPBE-D3(BJ)": 11.0}], "agreement": {"margin": 0.5, "all methods": {"on_each_member's_sign": {"agree": 2, "disagree": 0}, "on_each_pair's_order": {"agree": 0, "disagree": 1}}, "PBE0-D3(BJ) against ωB97M-V": {"on_each_member's_sign": {"agree": 2, "disagree": 0}, "on_each_pair's_order": {"agree": 0, "disagree": 0, "too_close_to_tell": 1}, "mean_difference": 1.5, "mean_absolute_difference_as_percent_of_the_mean_size": 15.1, "mean_absolute_difference_in_changes_between_members_as_percent_of_their_mean_size": 123.1}, "r²SCAN-D4 against ωB97M-V": {"on_each_member's_sign": {"agree": 2, "disagree": 0}, "on_each_pair's_order": {"agree": 0, "disagree": 0, "too_close_to_tell": 1}, "mean_difference": 0.6, "mean_absolute_difference_as_percent_of_the_mean_size": 7.0, "mean_absolute_difference_in_changes_between_members_as_percent_of_their_mean_size": 107.7}, "LC-ωPBE-D3(BJ) against ωB97M-V": {"on_each_member's_sign": {"agree": 2, "disagree": 0}, "on_each_pair's_order": {"agree": 0, "disagree": 1}, "mean_difference": 1.8, "mean_absolute_difference_as_percent_of_the_mean_size": 18.1, "mean_absolute_difference_in_changes_between_members_as_percent_of_their_mean_size": 215.4}}}, {"quantity": "the product's shortest bond from the centre to that ligand, in Å", "methods_and_checks": ["B3LYP-D4 in C-PCM water, with no outer waters. Each species' form was chosen by ωB97M-V, allowing for outer waters, and so needn't be its lowest without them, or in another method."], "members": [{"member": "chloride, as Cl⁻", "note": "In [CoCl₄]²⁻.", "B3LYP-D4": 2.323}, {"member": "fluoride, as F⁻", "note": "In [CoF₄]²⁻.", "B3LYP-D4": 1.947}]}]}